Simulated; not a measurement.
{"formula": "LaFe2Si", "space_group": "R-3m", "property": "altermagnetism and spin splitting", "method": {"name": "r²SCAN", "program": "dft", "known_error": "Its classing of a given order agreed with a second analysis for all 137 antiferromagnets in our tests, so it is as sure as the calculated order and structure."}, "notes": ["The remaining notes are on the crystal's structure and ground state.", "r²SCAN puts the magnetic metals Cr, Fe and Co too low in energy beside many of their compounds, so one that has been made can seem unstable, most of all where that element is among its competing phases.", "r²SCAN can give a metal moments that are too large, or that the real one lacks, and can choose the wrong order."], "values": {"is_altermagnet": false, "largest_spin_moment_within_a_sphere_μB": 2.12}, "structure": {"cell": {"a": 4.093, "c": 15.619}, "sites": [["La", "3a", 0, 0, 0], ["Fe", "6c", 0, 0, 0.1847], ["Si", "3b", 0, 0, 0.5]], "relaxed_in": "r²SCAN", "starting_structure": "a calculated one from the Alexandria database"}, "ground_state": {"method": "r²SCAN", "program": "dft", "energy_above_hull_meV_per_atom": 155, "magnetic_order": "antiferromagnetic"}, "notes_on_the_results": {"notes": ["In the calculated order, spins are parallel out to 4.76 Å, and opposed in all of the Fe–Fe pairs at 5.21 Å and in all at 5.72 Å. The real crystal's pattern can be another.", "It isn't an altermagnet, since a translation takes one spin's atoms to the other's, which makes the two spins' bands the same at every k-point. None of the orders that were searched is one."]}}